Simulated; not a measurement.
{"material": "amorphous Zr₀.₉Hf₀.₁O₂ on GaN", "family": "amorphous insulators on GaN and silicon carbide", "design": {"channel": "GaN", "host": "Zr", "guest": "Hf", "share": 0.1, "nitrogen": 0}, "what": "one cell of amorphous Zr₀.₉Hf₀.₁O₂", "formula": "Hf3Zr30O66", "method": "Quenched from the melt with the learned potential PET-MAD, which also gave the vibrations, and relaxed with its cell in r²SCAN (our DFT code). The gap with vibrations is from one snapshot, so its difference from the gap at rest is noisy. A gap is at Γ. It passes over one filled level for every 20 anions, and up to as many empty ones that are spread over fewer than ten atoms. The optical permittivity is from r²SCAN in VASP.", "check_against_measurements": {"summary": "Barriers for holes were compared with 18 photoemission values from three groups, mostly of simple oxides on GaN. A change of insulator within one group's values was 0.63 eV off, against 1.03 eV for predicting no change, but among the metal oxides alone it was hardly better than predicting no change. Barriers for electrons failed the same check (1.6 eV off, no better than no change), and oxynitrides, the interface's own dipole and the other properties are unchecked.", "properties": {"barrier for holes": {"bar": "missed, with an error in a change of 0.63 eV, where 0.5 was allowed and predicting no change gives 1.03", "least_change_taken_as_resolved": "0.65 eV"}}, "failed": {"barrier for electrons": "an error in a change of 1.63 eV, against a bar of 0.50 and 1.60 for predicting no change"}}, "caveats": ["The hybrid's gaps of these glasses can miss those of real films by about 2 eV either way. Silica's is 9.9 eV against a measured 8.9 (Afanas'ev and Stesmans, 2000), and MgO's barriers on GaN are 2.3 eV for holes and 0.1 for electrons, against a measured 1.2 and 2.8 (Supardan and colleagues, 2019)."], "caution": "Some of these results are doubtful; see the notes after them.", "quench_ps": 13.8, "partly_crystallised": false, "density_g_cm3": 5.664, "optical_permittivity_zz": 4.465, "gap_ev": {"r2scan": 4.305, "hse06": 5.372, "dielectric_dependent_pbe0": 5.893, "dielectric_dependent_pbe0_with_vibrations": 5.587}, "cations": {"Hf": {"anions_around": 6.333, "median_bond_angstrom": 2.075}, "Zr": {"anions_around": 6.633, "median_bond_angstrom": 2.136}}, "largest_force_left_ev_angstrom": 0.038, "structure_from_learned_potential": {"lattice_angstrom": [[10.84, 0.0, 0.0], [0.0, 10.84, 0.0], [0.0, 0.0, 10.84]], "sites_fractional": [["O", 0.6319, 0.3408, 0.2943], ["Zr", 0.4072, 0.2514, 0.9437], ["Zr", 0.0286, 0.9258, 0.2513], ["Zr", 0.6271, 0.5063, 0.7325], ["O", 0.4615, 0.6817, 0.0489], ["O", 0.4067, 0.4433, 0.0036], ["O", 0.0033, 0.0047, 0.4286], ["Zr", 0.3417, 0.9164, 0.0684], ["Zr", 0.3888, 0.9204, 0.7418], ["Zr", 0.3238, 0.3739, 0.217], ["O", 0.364, 0.6733, 0.4191], ["O", 0.2625, 0.2721, 0.0805], ["Zr", 0.1251, 0.9196, 0.5651], ["Zr", 0.632, 0.006, 0.0009], ["O", 0.0616, 0.3228, 0.709], ["O", 0.2106, 0.531, 0.1682], ["O", 0.4835, 0.0235, 0.1298], ["O", 0.294, 0.795, 0.6146], ["Zr", 0.7526, 0.3366, 0.4298], ["O", 0.2178, 0.5919, 0.7603], ["Zr", 0.8658, 0.9511, 0.7972], ["Hf", 0.0402, 0.737, 0.009], ["O", 0.9265, 0.8643, 0.0954], ["O", 0.2814, 0.2807, 0.8191], ["O", 0.7888, 0.6353, 0.5003], ["O", 0.4542, 0.6293, 0.8053], ["O", 0.0437, 0.1304, 0.9062], ["O", 0.3652, 0.8153, 0.2414], ["O", 0.8426, 0.3094, 0.8909], ["Zr", 0.85, 0.4989, 0.9675], ["O", 0.9937, 0.0337, 0.6677], ["O", 0.6807, 0.6882, 0.7438], ["Zr", 0.6149, 0.7253, 0.9235], ["O", 0.2083, 0.21, 0.5643], ["O", 0.7048, 0.1218, 0.1392], ["O", 0.1941, 0.9944, 0.1668], ["O", 0.6503, 0.5205, 0.9368], ["Zr", 0.3267, 0.5975, 0.9339], ["O", 0.0128, 0.3175, 0.0858], ["O", 0.2687, 0.4644, 0.54], ["O", 0.0222, 0.7594, 0.6128], ["O", 0.2768, 0.9911, 0.4725], ["Zr", 0.1172, 0.3707, 0.5119], ["O", 0.536, 0.5771, 0.5858], ["O", 0.1575, 0.3401, 0.3223], ["O", 0.7352, 0.1486, 0.4003], ["Zr", 0.5658, 0.1559, 0.2683], ["O", 0.4954, 0.0313, 0.3968], ["O", 0.5285, 0.3519, 0.7921], ["Hf", 0.3758, 0.1564, 0.4945], ["O", 0.5519, 0.1346, 0.8894], ["O", 0.7726, 0.3782, 0.0974], ["Zr", 0.6733, 0.7592, 0.5683], ["O", 0.6747, 0.5982, 0.1984], ["O", 0.645, 0.8284, 0.1033], ["O", 0.455, 0.5108, 0.2421], ["O", 0.466, 0.884, 0.9111], ["O", 0.1194, 0.7727, 0.1754], ["O", 0.8899, 0.7946, 0.3234], ["Zr", 0.5944, 0.4379, 0.1169], ["O", 0.9397, 0.5958, 0.1347], ["O", 0.8006, 0.6863, 0.9789], ["O", 0.7721, 0.147, 0.6935], ["O", 0.4997, 0.2744, 0.1203], ["O", 0.2295, 0.7634, 0.9692], ["Zr", 0.8802, 0.3261, 0.7119], ["Zr", 0.5895, 0.2033, 0.7008], ["Zr", 0.8563, 0.2033, 0.0541], ["Zr", 0.4135, 0.8644, 0.4444], ["O", 0.7875, 0.9083, 0.6076], ["Zr", 0.1349, 0.1427, 0.065], ["O", 0.0353, 0.5691, 0.9241], ["O", 0.588, 0.7817, 0.3878], ["Zr", 0.5133, 0.6874, 0.2415], ["O", 0.9172, 0.2572, 0.5261], ["Zr", 0.0312, 0.6155, 0.7396], ["O", 0.1249, 0.8041, 0.403], ["Zr", 0.3531, 0.6089, 0.6123], ["O", 0.2158, 0.9856, 0.7234], ["O", 0.0062, 0.5164, 0.5836], ["Zr", 0.1576, 0.1661, 0.7594], ["O", 0.5122, 0.8582, 0.6101], ["O", 0.6956, 0.8886, 0.859], ["O", 0.2922, 0.0685, 0.9566], ["O", 0.9812, 0.8089, 0.8428], ["O", 0.5323, 0.2493, 0.5341], ["O", 0.8541, 0.5125, 0.7739], ["Zr", 0.9623, 0.6732, 0.4573], ["O", 0.8117, 0.0621, 0.9385], ["O", 0.3888, 0.2374, 0.3287], ["O", 0.8917, 0.417, 0.3423], ["Zr", 0.7999, 0.7387, 0.1667], ["Zr", 0.0265, 0.444, 0.2204], ["Hf", 0.2185, 0.677, 0.2941], ["O", 0.7167, 0.3791, 0.6194], ["O", 0.9765, 0.0951, 0.1671], ["O", 0.438, 0.0851, 0.6733], ["O", 0.0862, 0.5673, 0.368], ["Zr", 0.8585, 0.0736, 0.5232]]}, "structure_after_r2scan": {"lattice_angstrom": [[10.836, -0.158, -0.061], [-0.158, 10.832, 0.385], [-0.061, 0.385, 10.827]], "sites_fractional": [["O", 0.6265, 0.3458, 0.2946], ["Zr", 0.4066, 0.2617, 0.9354], ["Zr", 0.0343, 0.9189, 0.2528], ["Zr", 0.653, 0.5114, 0.7208], ["O", 0.4849, 0.658, 0.0425], ["O", 0.404, 0.4489, 0.9766], ["O", 0.0045, 0.9906, 0.4257], ["Zr", 0.3339, 0.931, 0.0597], ["Zr", 0.3944, 0.8915, 0.7356], ["Zr", 0.3125, 0.3696, 0.219], ["O", 0.3675, 0.6684, 0.4135], ["O", 0.2544, 0.2777, 0.0747], ["Zr", 0.1256, 0.9037, 0.5647], ["Zr", 0.6272, 0.0068, 0.0082], ["O", 0.0711, 0.2891, 0.7158], ["O", 0.1988, 0.5291, 0.1694], ["O", 0.4711, 0.0335, 0.1252], ["O", 0.2786, 0.7816, 0.6044], ["Zr", 0.739, 0.3304, 0.4373], ["O", 0.2184, 0.5805, 0.7648], ["Zr", 0.8843, 0.9832, 0.8245], ["Hf", 0.0398, 0.7421, 0.0045], ["O", 0.9292, 0.8654, 0.0931], ["O", 0.2991, 0.275, 0.7938], ["O", 0.7618, 0.6165, 0.5356], ["O", 0.4325, 0.6935, 0.7989], ["O", 0.0372, 0.1008, 0.9008], ["O", 0.3688, 0.8105, 0.2212], ["O", 0.8572, 0.3165, 0.8992], ["Zr", 0.8482, 0.5033, 0.9683], ["O", 0.0047, 0.0253, 0.6638], ["O", 0.6704, 0.703, 0.7381], ["Zr", 0.6203, 0.7346, 0.9129], ["O", 0.2244, 0.1992, 0.5715], ["O", 0.6933, 0.1204, 0.1504], ["O", 0.1909, 0.0045, 0.1645], ["O", 0.6521, 0.5262, 0.9228], ["Zr", 0.3247, 0.6113, 0.9293], ["O", 0.0034, 0.3232, 0.1025], ["O", 0.2636, 0.4623, 0.5466], ["O", 0.0154, 0.7377, 0.5875], ["O", 0.2825, 0.9959, 0.4892], ["Zr", 0.1238, 0.35, 0.5251], ["O", 0.5252, 0.5679, 0.6], ["O", 0.1483, 0.3364, 0.3316], ["O", 0.7434, 0.153, 0.3985], ["Zr", 0.5603, 0.1658, 0.2663], ["O", 0.4902, 0.0324, 0.3926], ["O", 0.5464, 0.3551, 0.7831], ["Hf", 0.3921, 0.1499, 0.5061], ["O", 0.5538, 0.1464, 0.8978], ["O", 0.7587, 0.3842, 0.0965], ["Zr", 0.6663, 0.7755, 0.5553], ["O", 0.6729, 0.5957, 0.2068], ["O", 0.6444, 0.8287, 0.1102], ["O", 0.4416, 0.5095, 0.2362], ["O", 0.4674, 0.8966, 0.9192], ["O", 0.1204, 0.7739, 0.1711], ["O", 0.8971, 0.7679, 0.3275], ["Zr", 0.5792, 0.4574, 0.1057], ["O", 0.9388, 0.5957, 0.1316], ["O", 0.7993, 0.6918, 0.9794], ["O", 0.7932, 0.1416, 0.7091], ["O", 0.491, 0.2874, 0.12], ["O", 0.2326, 0.7698, 0.9682], ["Zr", 0.8962, 0.3283, 0.7162], ["Zr", 0.6057, 0.2015, 0.7127], ["Zr", 0.8419, 0.2127, 0.0713], ["Zr", 0.3898, 0.8662, 0.4249], ["O", 0.7759, 0.9196, 0.578], ["Zr", 0.1211, 0.1494, 0.0623], ["O", 0.0337, 0.578, 0.9239], ["O", 0.5866, 0.7845, 0.3784], ["Zr", 0.5153, 0.6886, 0.2413], ["O", 0.9238, 0.2631, 0.523], ["Zr", 0.0352, 0.6125, 0.7356], ["O", 0.1708, 0.8263, 0.3861], ["Zr", 0.3501, 0.6059, 0.6098], ["O", 0.224, 0.9597, 0.7282], ["O", 0.0015, 0.488, 0.6026], ["Zr", 0.1782, 0.1383, 0.7656], ["O", 0.4974, 0.8463, 0.5885], ["O", 0.7052, 0.9053, 0.8628], ["O", 0.2758, 0.0841, 0.9464], ["O", 0.9868, 0.8236, 0.8402], ["O", 0.5579, 0.2432, 0.5322], ["O", 0.8568, 0.521, 0.7735], ["Zr", 0.9257, 0.6216, 0.4568], ["O", 0.8055, 0.0749, 0.9614], ["O", 0.3851, 0.2423, 0.3384], ["O", 0.876, 0.4567, 0.3602], ["Zr", 0.8012, 0.7354, 0.1646], ["Zr", 0.0212, 0.4487, 0.2325], ["Hf", 0.2179, 0.6734, 0.2922], ["O", 0.7294, 0.3696, 0.6266], ["O", 0.9713, 0.0926, 0.1705], ["O", 0.4591, 0.0704, 0.681], ["O", 0.0865, 0.569, 0.3758], ["Zr", 0.8736, 0.0735, 0.5204]]}, "notes_on_the_results": {"known_limit": "Against 12 measured cases on GaN and SiC, ten of this method's conduction edges were within about 0.8 eV, as often high as low. MgO's was about 3 eV too low, and that of an oxide of Al and Ti 1.5 eV too high. So a change in the barrier for electrons between insulators was no better than predicting none. "}, "run_times": ["r²SCAN and HSE06 on the channel's crystal in our DFT code (4 atoms): 11 s on 16 vCPUs (Intel Xeon).", "melt, quench and vibrations of the glass with PET-MAD, 6 runs (99 atoms): 2,124 to 2,845 s each on 4 vCPUs (AMD EPYC).", "r²SCAN relaxation of the glass in our DFT code, 6 runs (99 atoms): 138 to 307 s each on 16 vCPUs (AMD EPYC).", "levels of the glass in our DFT code, once with HSE06 and twice with dielectric-dependent PBE0, 6 runs (99 atoms): 221 to 571 s each on 16 vCPUs (AMD EPYC, Intel Xeon).", "melt and quench of the insulator on the channel with PET-MAD, 10 runs (282 atoms): 1,167 to 2,170 s each on 16 vCPUs (AMD EPYC, Intel Xeon).", "r²SCAN relaxation of the stack in our DFT code, 10 runs (372 atoms): 311 to 715 s each on 16 vCPUs (AMD EPYC, Intel Xeon)."]}